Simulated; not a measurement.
{"formula": "RaPbF6", "space_group": "R-3", "property": "spin–orbit splittings at the band edges", "method": {"name": "r²SCAN with spin–orbit coupling", "program": "dft", "known_error": "In our tests on 11 semiconductors with no atom heavier than tellurium, r²SCAN's split-off energies were typically 5% under the measured ones (in Carrier and Wei, arXiv:cond-mat/0403409), while its gaps are usually too narrow, and its spin splittings have had only one test against measurement (Sakano et al., arXiv:1205.3005)."}, "notes": ["The bands, and so the gap, were made self-consistent with spin–orbit coupling, with no atom moved.", "The crystal has an inversion, which with time reversal keeps every level twofold, so no band's spins are split.", "Coordinates of k are in the reciprocal axes of the conventional cell.", "The remaining notes are on the crystal's structure and ground state.", "Nearly all the compounds of Ra from which the hull is built are copies of like elements' compounds, so a missing competing phase is likelier than usual.", "The gap of a halide in r²SCAN is typically 25 to 35% too narrow, by our tests."], "values": {"r²SCAN_gap_without_the_coupling_eV": 4.07, "r²SCAN_gap_with_the_coupling_eV": 4.04, "valence_top_at": "zone-boundary point k = (0, 1, 0.5)", "conduction_bottom_at": "Γ", "valence_spin_splitting_meV": 0, "valence_spin_splitting_coefficient_α_eV_Å": 0, "conduction_spin_splitting_meV": 0, "conduction_spin_splitting_coefficient_α_eV_Å": 0}, "structure": {"cell": {"a": 7.591, "c": 7.655}, "sites": [["Ra", "3a", 0, 0, 0], ["Pb", "3b", 0, 0, 0.5], ["F", "18f", 0.0592, 0.2355, 0.6717]], "relaxed_in": "r²SCAN", "starting_structure": "a guess, made by putting other elements into another crystal's structure, with its cell estimated from like compounds, by learned potentials and a fit to DFT's volumes"}, "ground_state": {"method": "r²SCAN", "program": "dft", "energy_above_hull_meV_per_atom": 0, "magnetic_order": "none"}, "notes_on_the_results": {"notes": ["Without the coupling, neither edge is a threefold level that lies clear of the other bands, so no split-off energy is given."]}, "run_times": {"this_property": ["r²SCAN+SOC single point with band energies (8 atoms, 81 k-points, with a search for the band edges over many further k-points): 28 s on 16 vCPUs (AMD EPYC)."]}}